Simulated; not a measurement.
{"formula": "Ba2Zn4InGa3", "space_group": "P-4m2", "property": "optical response and colour of a metal", "method": {"name": "r²SCAN", "program": "dft", "known_error": "In our tests on 21 metals, its reflectance near 633 nm missed the measured one by 4 percentage points in the median, but by 19 to 28 in copper, TiN and AuAl₂, and in an earlier test by 38 in VN."}, "notes": ["The spectrum is that of independent particles, without local fields or spin–orbit coupling. The free electrons' damping isn't calculated, but taken as 0.1 eV. The transitions between bands are smeared by 0.1 eV, and their lifetimes, which would smooth peaks and dips, are left out.", "A reflectance is a flat surface's at normal incidence, and the colour is that of its mirror reflection in daylight. They and ε are means over polarisations. The film is free-standing and has that mean ε, and the sunlight is AM1.5G. The sphere is far smaller than the wavelength, and a value for a range is a mean over photon energy. The dip is the lowest clear local minimum from 390 to 750 nm, and its place is only rough.", "The lowest plasmon is taken as the first energy at which ε₁ rises through zero with an ε₂ under 2, or under 5 if that zero is sharp. The strongest peak of energy loss can lie far higher. Over 8 eV ε₁ often grazes zero, so the plasmon can be many eV wide, and another zero could have counted. Its energy hasn't been tested against measurement."], "structure": {"cell": {"a": 4.525, "c": 11.118}, "sites": [["Ba", "2g", 0, 0.5, 0.2413], ["Zn", "1a", 0, 0, 0], ["Zn", "1b", 0.5, 0.5, 0], ["Zn", "2g", 0, 0.5, 0.6402], ["In", "1c", 0.5, 0.5, 0.5], ["Ga", "1d", 0, 0, 0.5], ["Ga", "2g", 0, 0.5, 0.8782]], "relaxed_in": "r²SCAN", "starting_structure": "a calculated one from the Alexandria database"}, "values": {"unscreened_plasma_energy_of_free_electrons_eV": 5.28, "least_unscreened_plasma_energy_over_polarisations_eV": 4.62, "polarisation_of_plasmon_and_onset": "across c", "lowest_plasmon_eV": 11.1, "interband_onset_eV": null, "reflectance_percent": {"450 nm": 54, "550 nm": 53, "633 nm": 51, "650 nm": 50}, "permittivity_at_633_nm": {"ε1": -0.31, "ε2": 17}, "dip_in_reflectance": {"wavelength_nm": 670, "reflectance_percent": 50}, "interband_ε2": {"0.5 eV": 32, "0.75 eV": 24, "1 eV": 23, "1.25 eV": 23, "1.5 eV": 19, "2 eV": 17, "3 eV": 15, "5 eV": 4.9}, "plasmonic_quality_−ε1/ε2_at_633_nm": 0.02, "colour_CIELAB": {"L*": 78, "a*": 1, "b*": -1, "C*": 2}, "sunlight_absorbed_by_an_opaque_piece_percent": 39, "daylight_through_a_10_nm_film_percent": 26, "width_of_hyperbolic_range_eV": 0.0, "absorption_of_a_small_sphere_in_water_um2_per_um3": {"400 to 700 nm": 15, "700 to 1350 nm": 7.1}, "mean_interband_ε2_from_800_to_2500_nm": 23}, "ground_state": {"method": "r²SCAN", "program": "dft", "energy_above_hull_meV_per_atom": 43, "magnetic_order": "none"}, "notes_on_the_results": {"notes": ["The free electrons' plasma energy is 5.28 eV (5.6 across c and 4.6 along c). The plasmon is given for light polarised across c, where the crystal conducts best. With the transitions between bands, the lowest plasmon lies at 11.10 eV, where that polarisation's ε₁ rises through zero and ε₂, with the free electrons' part, is 0.57.", "For light polarised across c, the ε₂ of the transitions between bands is already over 1 at 0.3 eV, the lowest energy that is looked at, so no onset is given. A clear window, in which it stays under 1 just above the plasmon, is looked for only where the plasmon lies under 5 eV.", "At 633 nm, by axis, ε is −2.6 + 20i across c and 4.2 + 12i along c. Depending on the polarisation, it reflects 56% across c and 41% along c, a contrast of 15 points.", "The absorption of a small sphere of it in water has no strong, clear peak between 0.5 and 5 eV, but rises to 109 μm² per μm³ by 5 eV. The sphere's plasmon needs ε₁ near −3.5 and a small ε₂.", "From 1.78 eV to 2.66 eV, ε₁ is negative for one polarisation and positive for another, and that is the widest of several such stretches. But to count as hyperbolic it has to be larger in size than ε₂ in both, and no such range is 0.05 eV wide. Within that stretch it comes nearest at 2.12 eV, where ε is −3.9 + 19i across c and 3.6 + 15i along c."]}, "run_times": {"this_property": ["r²SCAN single point with independent-particle optics (10 atoms, 256 k-points, 128-point k-mesh for the optics, 137 bands, k·p interpolation between the k-points): 98 s on 4 vCPUs (AMD EPYC)."]}}